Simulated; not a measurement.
{"material": "amorphous Ta₂O₅", "defect": "interstitial Au", "method": "These results are calculated by density functional theory, in the hybrid HSE06 unless a key names another functional. The film is modelled by 6 periodic cells, with no surface, which were chosen from 8 for a low energy and a wide gap. First the learned potential PET-MAD-S 1.6 quenched them from the melt at about 70 K/ps, with springs to keep hot anions from pairing. r²SCAN then aged each by keeping whichever of over 100 local disturbances lowered it, and r²SCAN+rVV10 relaxed it to zero stress. Plain r²SCAN then relaxed its atoms once more. Each site is a random hollow of a cell. The film only relaxes about the defect, and isn't melted or annealed with it, so an impurity that was there during growth may be bonded otherwise. The search can move the defect by a bond or more, and to another place at each charge. Our plane-wave PAW DFT code relaxed each charge at fixed volume and spin, first in r²SCAN (500 eV) from distorted starts and from the neighbouring charges' structures, and then in HSE06 (450 eV) from the best of those, at Γ. Spin–orbit coupling and zero-point motion are left out. Charged cells have Kumagai and Oba's correction, and vertical levels that of Gake et al., both in our own code, with the film's dielectric constants from perturbation theory in r²SCAN, at Γ in one to three of its cells.", "known_error": "In our tests, mostly on vacancies, H and main-group guests in oxides and nitrides, a site's thermodynamic level in HSE06 moved by 0.05 eV in VASP at the same structures (root mean square), by 0.2 in a cell four times as large, and by 0.2 with 60% more starts, which moved a mean of six sites by 0.1. Most hardly moved, and a few by 1 eV or more. Those starts moved HSE06's vertical levels by 0.4 eV, and formation energies in both HSE06 and r²SCAN by 0.2, apart from two sites in Si₃N₄. Where we compared them, HSE06's gaps of such cells lay from about 1.5 eV under measured ones (SiO₂ and AlN) to about 1 over (Nb₂O₅), so whether a level near an edge is in a real film's gap isn't settled.", "check_against_measurements": "In HSE06, eleven vertical levels in amorphous oxides were 0.9 eV from measured absorption, photoemission and detrapping energies (root mean square), which misses our bar of 0.6, though an absorption also has the attraction that these leave out. The error in a change was 1.2 eV, against 2.1 for predicting none. HSE06's thermodynamic levels in two silicate glasses failed against redox potentials in melts: under 80% of pairs were in order, and changes were worse than predicting none. A melt compensates each charge and these cells don't, and the errors follow the defect's charge, by about 1 eV for each unit.", "definitions": "A level is the Fermi level at which two relaxed charges are equal in energy, whatever barrier lies between them. A vertical level keeps the atoms of its first charge, and has no attraction between electron and hole. Each method's edges are its own highest filled and lowest empty levels of the same cell with nothing added. They can be tail states, and they and the film's own traps can lie on the miscoordinated atoms that a fast quench leaves. U is the level at which a charge gains an electron less that at which it loses one. It is given only at sites where every carrier is on or beside the defect, and the spin on the Au changes in both steps with no bond between anions made or broken, so its mean needn't be the difference of the mean levels. A carrier counts as spread if under about half of it lies in a sphere of 15 atoms' volume. So small a cell can't hold a shallow, hydrogen-like state. A state with no unpaired electron is spin-restricted. Each method has its own state of each charge, which is the lowest that it found, except that one with a spread carrier has to be 0.7 eV lower to count, and one with a carrier trapped elsewhere 0.5 eV. Charges that weren't tried can be lower, as the film itself can trap further carriers. A bond is any contact within 0.45 Å of the covalent radii's sum that no third atom bridges at over 80°. Formation energies have the Fermi level at the method's own valence edge, and exchange atoms with fcc Au. They leave out what the glass itself gained, where undoing the defect shows a gain. If the Au held all the change, its formal valence would be the charge. An atom's spin or share is that in its Voronoi cell.", "charges_tried": ["+3", "+2", "+1", "0", "−1"], "site": "6 of 6", "place_angstrom": [11.21, 4.13, 3.39], "the_host_cells_atoms_by_number_of_bonds_in_r2scan": {"O": {"2": 54, "3": 21}, "Ta": {"4": 1, "5": 9, "6": 18, "7": 2}}, "structure_before_relaxing_made_from_the_r2scan_host": {"lattice_angstrom": [[11.771, -0.259, -0.158], [-0.258, 11.714, 0.072], [-0.147, 0.063, 10.835]], "positions_angstrom": {"O1": [6.88, 5.65, 2.78], "O2": [3.8, 0.93, 8.19], "O3": [10.75, 1.14, 3.87], "O4": [6.19, 8.53, 7.12], "O5": [8.62, 11.17, 3.33], "O6": [0.07, 5.25, 7.31], "O7": [11.25, 5.93, 4.68], "O8": [5.7, 2.17, 9.89], "O9": [7.59, 6.25, 7.73], "O10": [4.79, 5.9, 7.98], "O11": [0.36, 3.97, 9.86], "O12": [8.88, 4.71, 0.42], "O13": [8.34, 9.63, 6.53], "O14": [4.68, 4.22, 3.54], "O15": [10.03, 8.7, 3.91], "O16": [6.92, 3.32, 1.42], "O17": [3.72, 3.0, 0.75], "O18": [0.02, 7.33, 10.18], "O19": [7.99, 8.76, 2.0], "O20": [2.47, 4.02, 6.28], "O21": [2.38, 10.32, 9.46], "O22": [5.54, 10.63, 3.24], "O23": [1.29, 1.76, 7.26], "O24": [2.24, 11.01, 6.67], "O25": [1.93, 5.25, 3.95], "O26": [4.18, 1.75, 5.39], "O27": [5.2, 10.63, 8.81], "O28": [0.22, 9.36, 5.98], "O29": [8.71, 3.28, 3.51], "O30": [5.91, 9.42, 0.52], "O31": [2.63, 3.12, 8.89], "O32": [11.24, 0.87, 9.79], "O33": [4.19, 6.58, 5.5], "O34": [7.0, 7.18, 4.82], "O35": [10.67, 11.43, 1.7], "O36": [6.95, 1.12, 4.34], "O37": [3.32, 9.97, 1.47], "O38": [2.08, 2.46, 3.25], "O39": [4.24, 0.28, 0.14], "O40": [1.94, 1.11, 10.06], "O41": [7.75, 3.27, 7.35], "O42": [1.88, 0.48, 1.67], "O43": [-0.07, 3.37, 5.35], "O44": [5.27, 11.01, 6.23], "O45": [9.28, 1.61, 5.73], "O46": [8.77, 1.92, 9.84], "O47": [9.37, 9.86, 0.3], "O48": [9.12, 7.62, 10.1], "O49": [10.74, 8.2, 1.55], "O50": [4.25, 6.86, 3.08], "O51": [7.81, 0.35, 7.66], "O52": [9.7, 5.87, 2.59], "O53": [6.9, 6.97, 10.6], "O54": [10.74, 9.3, 8.57], "O55": [1.86, 6.74, 6.01], "O56": [1.03, 7.52, 3.08], "O57": [8.87, 1.57, 1.63], "O58": [0.51, 10.06, 0.28], "O59": [6.21, 4.84, 5.71], "O60": [0.43, 10.75, 3.52], "O61": [9.99, 5.4, 8.98], "O62": [2.64, 8.86, 4.65], "O63": [4.86, 3.24, 7.58], "O64": [4.79, 1.31, 2.74], "O65": [1.16, 0.84, 4.98], "O66": [9.68, 7.58, 6.49], "O67": [11.65, 2.16, 1.5], "O68": [6.76, 0.35, 0.83], "O69": [10.55, 11.29, 6.5], "O70": [6.91, 4.48, 9.39], "O71": [3.49, 8.67, 7.61], "O72": [2.02, 6.32, 8.67], "O73": [3.15, 11.3, 4.21], "O74": [10.78, 2.15, 7.67], "O75": [7.52, 9.66, 9.23], "Ta76": [7.51, 8.73, 10.9], "Ta77": [8.28, 4.61, 2.24], "Ta78": [7.33, 2.0, 0.21], "Ta79": [5.55, 5.86, 4.2], "Ta80": [9.51, 9.79, 2.37], "Ta81": [8.82, 1.89, 7.7], "Ta82": [6.67, 10.31, 7.66], "Ta83": [0.74, 2.27, 9.05], "Ta84": [7.74, 7.66, 6.42], "Ta85": [3.79, 2.84, 2.63], "Ta86": [1.61, 10.39, 4.97], "Ta87": [8.26, 5.8, 9.72], "Ta88": [5.14, 0.19, 4.53], "Ta89": [2.67, 7.04, 4.08], "Ta90": [10.46, 1.18, 0.57], "Ta91": [0.7, 1.01, 3.05], "Ta92": [11.39, 1.3, 5.82], "Ta93": [3.27, 2.45, 6.86], "Ta94": [0.82, 4.99, 5.5], "Ta95": [3.26, 6.86, 7.36], "Ta96": [0.15, 5.69, 9.08], "Ta97": [8.71, 1.35, 3.82], "Ta98": [3.45, 10.6, 8.03], "Ta99": [10.39, 9.36, 6.75], "Ta100": [3.81, 2.0, 9.96], "Ta101": [5.1, 10.8, 1.44], "Ta102": [10.8, 8.6, 10.43], "Ta103": [10.94, 7.14, 3.25], "Ta104": [6.14, 4.61, 7.6], "Ta105": [2.13, 10.98, 0.42], "Au106": [11.21, 4.13, 3.39]}}, "gap_in_hse06_ev": 4.88, "gap_in_r2scan_ev": 3.79, "levels": [{"charges": "+3/+2", "above_valence_edge_in_hse06_ev": 2.0, "below_conduction_edge_in_hse06_ev": 2.88, "above_valence_edge_in_r2scan_ev": 1.06}, {"charges": "+2/+1", "above_valence_edge_in_hse06_ev": 0.97, "below_conduction_edge_in_hse06_ev": 3.91, "above_valence_edge_in_r2scan_ev": 0.44}, {"charges": "+1/0", "above_valence_edge_in_hse06_ev": 4.02, "below_conduction_edge_in_hse06_ev": 0.86, "above_valence_edge_in_r2scan_ev": 3.22}, {"charges": "0/−1", "above_valence_edge_in_hse06_ev": 2.95, "below_conduction_edge_in_hse06_ev": 1.92, "above_valence_edge_in_r2scan_ev": 1.93}, {"charges": "+3/+1", "above_valence_edge_in_hse06_ev": 1.49, "below_conduction_edge_in_hse06_ev": 3.39, "above_valence_edge_in_r2scan_ev": 0.75}, {"charges": "+1/−1", "above_valence_edge_in_hse06_ev": 3.49, "below_conduction_edge_in_hse06_ev": 1.39, "above_valence_edge_in_r2scan_ev": 2.57}], "vertical_levels": [{"from_charge": "+3", "to_charge": "+2", "above_valence_edge_in_hse06_ev": 3.87, "below_conduction_edge_in_hse06_ev": 1.01}, {"from_charge": "+2", "to_charge": "+3", "above_valence_edge_in_hse06_ev": -0.34, "below_conduction_edge_in_hse06_ev": 5.22, "notes_on_hse06": ["Here it lies within the valence band."]}, {"from_charge": "+2", "to_charge": "+1", "above_valence_edge_in_hse06_ev": 2.65, "below_conduction_edge_in_hse06_ev": 2.23}, {"from_charge": "+1", "to_charge": "+2", "above_valence_edge_in_hse06_ev": -0.13, "below_conduction_edge_in_hse06_ev": 5.0, "notes_on_hse06": ["Here it lies within the valence band."]}, {"from_charge": "0", "to_charge": "+1", "above_valence_edge_in_hse06_ev": 1.73, "below_conduction_edge_in_hse06_ev": 3.15}, {"from_charge": "0", "to_charge": "−1", "above_valence_edge_in_hse06_ev": 4.24, "below_conduction_edge_in_hse06_ev": 0.64}, {"from_charge": "−1", "to_charge": "0", "above_valence_edge_in_hse06_ev": 1.24, "below_conduction_edge_in_hse06_ev": 3.64}], "u_by_charge_in_hse06_ev": {"+2": -1.03, "+1": 3.05, "0": -1.07}, "states_in_hse06": [{"charge": "+3", "unpaired_electrons": 0, "carriers": "on or beside the defect", "lowest_of_the_charges_tried_at_fermi_levels": "below 1.49 eV", "formation_energy_in_r2scan_ev": -2.24, "correction_included_in_hse06_ev": 1.5, "bonds_of_the_added_Au": "O at 1.92, O at 1.95, O at 2.00, O at 2.02 Å", "unpaired_electrons_tried_in_either_method": [0, 2], "starts": {"HSE06": 1, "r²SCAN": 17}, "largest_force_ev_per_angstrom": 0.025, "relaxed_positions_of_atoms_that_moved_over_0.15_angstrom": {"O1": [6.73, 5.72, 2.65], "O7": [11.39, 5.87, 4.61], "O12": [8.85, 4.97, 0.51], "O21": [2.22, 10.31, 9.53], "O26": [4.22, 1.61, 5.5], "O30": [5.85, 9.26, 0.41], "O43": [-0.24, 3.52, 5.36], "O44": [5.5, 10.99, 6.04], "O48": [9.13, 7.68, 9.9], "O49": [10.6, 7.88, 1.45], "O50": [4.26, 7.0, 3.13], "O52": [9.5, 5.79, 2.99], "O56": [1.03, 7.68, 3.19], "O58": [0.45, 9.94, 0.48], "O64": [4.77, 1.51, 2.87], "O68": [6.74, 0.18, 0.7], "Ta77": [8.01, 4.59, 2.11], "Ta78": [7.27, 1.84, 0.16], "Ta85": [3.72, 2.97, 2.69], "Ta93": [3.37, 2.28, 6.96], "Ta94": [1.14, 4.94, 5.63], "Ta98": [3.34, 10.55, 8.14], "Ta100": [3.72, 1.99, 10.11], "Ta101": [5.05, 10.62, 1.31], "Au106": [10.24, 4.41, 4.16]}}, {"charge": "+2", "unpaired_electrons": 1, "carriers": "on or beside the defect", "formation_energy_in_r2scan_ev": -1.18, "correction_included_in_hse06_ev": 0.83, "bonds_of_the_added_Au": "O at 2.05, O at 2.14, O at 2.19 Å", "atoms_with_most_spin": [{"atom": "Au106", "spin": 0.42}, {"atom": "O25", "spin": 0.32, "from_the_added_atom_angstrom": 2.2, "bonds": "Ta at 2.00, Ta at 2.07, Au at 2.19 Å"}, {"atom": "O56", "spin": 0.2, "from_the_added_atom_angstrom": 2.0, "bonds": "Au at 2.05, Ta at 2.07, Ta at 2.16 Å"}], "other_minima": [{"uncorrected_energy_over_this_in_hse06_ev": 0.06, "unpaired_electrons": 1}], "unpaired_electrons_tried_in_either_method": [1], "starts": {"HSE06": 2, "r²SCAN": 15}, "largest_force_ev_per_angstrom": 0.021, "relaxed_positions_of_atoms_that_moved_over_0.15_angstrom": {"O4": [6.23, 8.54, 7.26], "O5": [8.78, 11.21, 3.28], "O6": [-0.08, 5.36, 7.33], "O16": [6.75, 3.29, 1.44], "O19": [8.25, 8.81, 2.07], "O24": [2.18, 10.82, 6.57], "O25": [1.92, 5.06, 3.97], "O29": [8.53, 3.27, 3.57], "O30": [6.05, 9.42, 0.63], "O32": [11.25, 1.04, 9.86], "O35": [10.69, 11.78, 1.59], "O36": [6.96, 0.96, 4.37], "O47": [9.57, 9.86, 0.37], "O49": [10.97, 8.2, 1.56], "O52": [9.53, 5.86, 2.61], "O53": [7.02, 6.97, 10.79], "O56": [0.97, 6.75, 2.6], "O57": [8.87, 1.72, 1.63], "O60": [0.02, 10.79, 3.48], "O62": [1.97, 8.72, 4.07], "O67": [11.7, 2.55, 1.55], "O73": [3.13, 11.04, 4.24], "O75": [7.59, 9.75, 9.38], "Ta76": [7.66, 8.74, 11.06], "Ta77": [8.1, 4.54, 2.25], "Ta80": [9.82, 9.91, 2.4], "Ta82": [6.7, 10.29, 7.86], "Ta86": [1.42, 10.38, 4.85], "Ta90": [10.46, 1.56, 0.54], "Ta94": [0.74, 4.99, 5.67], "Ta103": [10.85, 7.01, 3.13], "Au106": [12.4, 4.51, 2.07]}}, {"charge": "+1", "unpaired_electrons": 0, "carriers": "on or beside the defect", "lowest_of_the_charges_tried_at_fermi_levels": "above 1.49 eV and below 3.49 eV", "formation_energy_in_r2scan_ev": -0.74, "correction_included_in_hse06_ev": 0.36, "bonds_of_the_added_Au": "O at 2.02, O at 2.08 Å", "unpaired_electrons_tried_in_either_method": [0, 2], "starts": {"HSE06": 1, "r²SCAN": 22}, "largest_force_ev_per_angstrom": 0.029, "relaxed_positions_of_atoms_that_moved_over_0.15_angstrom": {"O1": [7.05, 5.65, 2.86], "O12": [8.71, 5.17, 0.4], "O15": [10.03, 8.52, 3.85], "O16": [7.08, 3.36, 1.3], "O18": [0.26, 7.21, 10.33], "O19": [8.09, 8.73, 1.81], "O35": [10.8, 11.25, 1.9], "O46": [8.65, 1.71, 9.77], "O47": [9.15, 10.5, 0.44], "O48": [9.17, 7.89, 10.17], "O51": [7.7, 0.44, 7.48], "O52": [10.15, 5.52, 2.41], "O53": [6.85, 7.3, 10.18], "O54": [10.88, 9.19, 8.6], "O57": [8.87, 1.42, 1.57], "O61": [10.05, 5.65, 9.0], "O64": [4.75, 1.43, 2.85], "O67": [11.54, 1.82, 1.42], "O70": [6.99, 4.62, 9.33], "O75": [7.65, 9.95, 9.17], "Ta76": [7.49, 8.95, 10.76], "Ta87": [8.23, 6.04, 9.6], "Ta90": [10.22, 0.6, 0.47], "Ta102": [11.01, 8.43, 10.41], "Ta103": [11.06, 7.05, 3.16], "Au106": [11.08, 3.74, 1.85]}}, {"charge": "0", "unpaired_electrons": 1, "carriers": "on or beside the defect", "formation_energy_in_r2scan_ev": 2.48, "bonds_of_the_added_Au": "Ta at 2.93 Å", "atoms_with_most_spin": [{"atom": "Au106", "spin": 0.59}], "other_minima": [{"uncorrected_energy_over_this_in_hse06_ev": 0.5, "unpaired_electrons": 1}], "unpaired_electrons_tried_in_either_method": [1], "starts": {"HSE06": 3, "r²SCAN": 25}, "largest_force_ev_per_angstrom": 0.028, "relaxed_positions_of_atoms_that_moved_over_0.15_angstrom": {"O18": [0.03, 7.48, 10.02], "O54": [10.69, 9.45, 8.57], "O56": [1.07, 7.35, 2.91], "O62": [2.47, 8.83, 4.56], "Au106": [13.11, 5.39, 0.98]}}, {"charge": "−1", "unpaired_electrons": 0, "carriers": "on or beside the defect", "lowest_of_the_charges_tried_at_fermi_levels": "above 3.49 eV", "formation_energy_in_r2scan_ev": 4.4, "correction_included_in_hse06_ev": -0.22, "bonds_of_the_added_Au": "O at 2.46, Ta at 2.59 Å", "unpaired_electrons_tried_in_either_method": [0], "starts": {"HSE06": 2, "r²SCAN": 25}, "largest_force_ev_per_angstrom": 0.02, "relaxed_positions_of_atoms_that_moved_over_0.15_angstrom": {"O4": [6.16, 8.46, 7.25], "O5": [8.54, 11.31, 3.22], "O6": [0.02, 5.46, 7.24], "O7": [11.49, 6.0, 4.36], "O11": [0.36, 3.96, 9.7], "O13": [8.19, 9.61, 6.5], "O15": [9.85, 9.32, 4.33], "O18": [-0.03, 7.62, 9.67], "O25": [2.09, 5.24, 4.01], "O49": [10.8, 8.27, 2.0], "O50": [4.39, 6.9, 3.13], "O53": [7.01, 6.97, 10.71], "O54": [10.51, 9.54, 8.28], "O56": [1.47, 7.45, 2.74], "O69": [10.56, 11.32, 6.32], "Ta80": [9.61, 9.81, 2.55], "Ta99": [10.32, 9.37, 6.23], "Ta102": [10.7, 8.89, 9.96], "Ta103": [11.42, 6.62, 2.58], "Au106": [12.07, 4.79, 0.87]}}]}